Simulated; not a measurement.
{"formula": "Sr4CaO5", "space_group": "I4/m", "property": "point defect", "of": {"defect": "interstitial H"}, "method": {"name": "HSE06 supercell at one k-point, with the atoms held where r²SCAN left them after a search in PBEsol, and corrected for its size", "program": "VASP 6.6.1, with our DFT code for the band gap and the permittivities, and pydefect 0.10.1 for the correction", "known_error": "Hydrogen's levels were 0.09 eV from measured ones on average in eight semiconductors, though in wide gaps it came out deep where a shallow state is also seen."}, "notes": ["Charges from +1 to −1 were calculated, in a supercell of 50 atoms whose images lie 9.5 Å apart. There, at one mean-value k-point, away from Γ, VASP relaxed twelve defect structures with PBEsol, and then, with r²SCAN, the best at each charge that the defect held. A relaxation stops, often at its first step in the second functional, once it is predicted to gain under 4 meV more in the first or 8 meV in the second, and that gain is counted. One that runs out of steps may have up to 50 meV left. The size correction (after Kumagai and Oba) uses a static permittivity of 18 to 23 by axis.", "Only its likeliest places were calculated, so a lower one may have been missed. Only the nearest neighbours are listed, so longer bonds may be left out.", "The remaining notes are on the crystal's structure and ground state.", "The gap in r²SCAN is typically 20 to 30% too narrow, by our tests."], "caution": "Some of these results are doubtful; see the notes after them.", "values": {"host_band_gap_eV": 4.89, "stable_charges": [1, -1], "transition_levels": [{"charges": "+1/-1", "above_valence_band_eV": 3.45, "below_conduction_band_eV": 1.44}]}, "structure": {"cell": {"a": 8.044, "c": 5.101}, "sites": [["Sr", "8h", 0.2021, 0.3995, 0], ["Ca", "2a", 0, 0, 0], ["O", "2b", 0, 0, 0.5], ["O", "8h", 0.0952, 0.7102, 0]], "relaxed_in": "r²SCAN", "starting_structure": "a calculated one from the Alexandria database"}, "ground_state": {"method": "r²SCAN", "program": "our DFT code", "energy_above_hull_meV_per_atom": 20, "magnetic_order": "none"}, "notes_on_the_results": {"notes": ["VASP then ran HSE06 on four of the defect's structures and on the perfect cell, with the atoms held. Those are the states that were stable in r²SCAN or might become so, and the hybrid hasn't tested any other charge. The valence-band top is the perfect cell's highest level, moved by r²SCAN's step from its k-point to the true top, and the gap of 4.9 eV is HSE06's by our DFT code.", "As the Fermi level rises through the gap, the defect's charge goes from +1 to −1. (+1/−1) lies 3.45 eV above the valence-band top and 1.44 eV below the conduction-band bottom. It takes more than one electron at once (negative U), and there the charge 0 lies 1.23 eV higher.", "Counting from the valence-band top, the study from r²SCAN's energies, in the same gap, has (+1/−1) at 3.36 eV.", "At a charge of +1, it has 1 O at 0.96 Å. At a charge of −1, it has 4 Sr at 2.16 to 2.18 Å and 4 O at 2.47 to 2.50 Å.", "HSE06 often makes so wide a gap too narrow, by a few tenths of an eV or, in the widest, by over 2 eV, so levels may lie further from one edge or both than is given, and one just inside the true gap may be missed."]}, "run_times": {"this_property": ["Our DFT code, r²SCAN single point (10 atoms, 48 k-points): 6 s on 4 vCPUs (AMD EPYC).", "Our DFT code, HSE06 single point with band energies (10 atoms, 45 k-points, bands at 2 k-points): 27 s on 16 vCPUs (AMD EPYC).", "Our DFT code, r²SCAN single point with band energies (10 atoms, 6×6×6 k-mesh, bands at 4 k-points): 10 s on 4 vCPUs (AMD EPYC).", "Our DFT code, r²SCAN DFPT Γ-point phonons, permittivity and Born charges with their ground state (10 atoms, 48 k-points, further k-points of its own for the field's response): 15 s on 16 vCPUs (AMD EPYC).", "pydefect, finite-size charge corrections, 20 runs: 2 to 4 s each on 4 vCPUs (AMD EPYC), summing to 53 s.", "Its runs, timed or not, include those on the perfect crystal, and the semilocal search for the defect's structures."]}}